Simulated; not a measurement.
{"formula": "Sr2MgAs2", "space_group": "Ibam", "property": "Bader charges", "method": {"name": "r²SCAN+rVV10, with Bader's analysis of the density", "program": "our DFT code", "known_error": "In our tests on over 100 crystals, our DFT code's and VASP's mean charges of an element differed by 0.01 e in the median, and by about 0.3 e at most, in perchlorates, where our DFT code's match a calculation with all the electrons."}, "notes": ["A Bader charge is not an oxidation state: in a salt it's usually smaller, and in an alloy it also counts how the atoms share the space.", "Our own script averages the atoms' charges, and gives any maximum of the density on a bond between two like atoms of a non-metal or metalloid to those atoms.", "The remaining notes are on the crystal's structure and ground state.", "The gap in r²SCAN+rVV10 is typically 20 to 30% too narrow, by our tests."], "values": {"mean_charges_e": {"Sr": 1.42, "Mg": 1.56, "As": -2.2}, "mean_basin_volumes_Å3": {"Sr": 21.2, "Mg": 6.5, "As": 45.9}}, "structure": {"cell": {"a": 6.97, "b": 12.662, "c": 6.384}, "sites": [["Sr", "8j", 0.1719, 0.3568, 0], ["Mg", "4a", 0, 0, 0.25], ["As", "8j", 0.2238, 0.1126, 0]], "relaxed_in": "r²SCAN+rVV10", "starting_structure": "a calculated one from the Alexandria database"}, "ground_state": {"method": "r²SCAN+rVV10", "program": "our DFT code", "energy_above_hull_meV_per_atom": 26, "magnetic_order": "none"}, "notes_on_the_results": {"notes": ["The remaining notes are on the crystal's structure and ground state.", "The crystal lies 26 meV per atom above another structure of this formula, one from OQMD in space group Cmc2_1."]}, "run_times": {"this_property": ["Our DFT code, r²SCAN+rVV10 single point with Bader charges (10 atoms, 147 k-points): 31 s on 4 vCPUs (AMD EPYC)."]}}